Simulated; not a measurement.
{"formula": "TlHoSe2", "space_group": "R-3m", "property": "Seebeck coefficient against doping and temperature", "of": {"carriers": "electrons"}, "method": {"name": "Boltzmann equation at a constant relaxation time, on HSE06's bands without spin–orbit coupling", "program": "Our DFT code and BoltzTraP2 26.3.1", "known_error": "In our only tests with gaps over 1 eV in r²SCAN, on three oxides and TiCoSb, whose gaps reach 2.2 eV, it fell short of all 14 measured coefficients, typically by a third. Those tests were with spin–orbit coupling. Our tests had bands that were fitted to HSE06's levels at fewer k-points."}, "notes": ["Each mass is that of one parabolic band with as many electrons and the same conductivity or Seebeck coefficient.", "The values without an axis are for grains of all orientations side by side.", "While one sign of carrier conducts, the coefficient depends on how the relaxation time changes with energy, and not on its length. The second set of values has scattering in proportion to the density of states, which in doped crystals missed measurements by more, nearly always falling short, and sometimes had the wrong sign.", "Doping only moves the Fermi level in the static crystal's bands, which is crude at 10²¹ per cm³. Phonon drag and polarons are left out, and whether the crystal can be so doped or so heated isn't calculated.", "The remaining notes are on the crystal's structure and ground state.", "Ho is calculated as trivalent, with its 4f electrons held in the core, so their moment and levels are left out. Its PAW file is pslibrary's, regenerated with an added f projector that was set by agreement with VASP.", "The gap in r²SCAN+rVV10 is typically 20 to 30% too narrow, by our tests.", "With spin–orbit coupling a gap in r²SCAN+rVV10 is usually too narrow, so it needn't be nearer the real one than the gap without.", "The ground state's values with spin–orbit coupling are our DFT code's without it, plus the changes that VASP finds in r²SCAN, since our DFT code can't add it with our PAW files that hold 4f electrons in the core."], "caution": "Some of these results are doubtful; see the notes after them.", "values": {"net_doping_per_cm3": [1e+18, 1e+19, 1e+20, 1e+21], "seebeck_coefficient_microvolt_per_K": {"300 K": [-596, -399, -210, -82], "600 K": [-702, -504, -310, -140], "900 K": [-760, -561, -365, -180]}, "seebeck_coefficient_with_scattering_by_density_of_states_microvolt_per_K": {"300 K": [-547, -350, -164, -43], "600 K": [-640, -442, -248, -94], "900 K": [-698, -500, -305, -132]}, "seebeck_coefficient_by_axis_microvolt_per_K": {"a": {"300 K": [-600, -403, -217, -91], "600 K": [-715, -517, -323, -150], "900 K": [-772, -573, -376, -188]}, "c": {"300 K": [-588, -390, -198, -54], "600 K": [-670, -472, -277, -107], "900 K": [-723, -525, -328, -147]}}, "conductivity_over_relaxation_time_1e18_per_ohm_m_s": {"300 K": [0.038, 0.38, 3.7, 35], "600 K": [0.036, 0.36, 3.6, 35], "900 K": [0.035, 0.35, 3.5, 34]}, "conductivity_over_relaxation_time_by_axis_1e18_per_ohm_m_s": {"a": {"300 K": [0.038, 0.37, 3.7, 40], "600 K": [0.038, 0.38, 3.8, 40], "900 K": [0.039, 0.39, 3.9, 40]}, "c": {"300 K": [0.039, 0.39, 3.8, 26], "600 K": [0.032, 0.31, 3.1, 24], "900 K": [0.026, 0.26, 2.5, 21]}}, "undoped_seebeck_coefficient_microvolt_per_K": {"900 K": 392}, "undoped_seebeck_coefficient_with_scattering_by_density_of_states_microvolt_per_K": {"900 K": 912}, "undoped_seebeck_coefficient_by_axis_microvolt_per_K": {"a": {"900 K": 105}, "c": {"900 K": 693}}, "undoped_conductivity_over_relaxation_time_1e18_per_ohm_m_s": {"900 K": 0.0003}, "undoped_conductivity_over_relaxation_time_by_axis_1e18_per_ohm_m_s": {"a": {"900 K": 0.00023}, "c": {"900 K": 0.00043}}, "undoped_carriers_of_each_sign_per_cm3": {"900 K": 2300000000000000.0}, "fermi_level_above_the_conduction_band_bottom_eV": {"300 K": [-0.11, -0.05, 0.01, 0.15], "600 K": [-0.29, -0.17, -0.04, 0.13], "900 K": [-0.48, -0.3, -0.12, 0.09]}, "conductivity_mass_in_electron_masses": {"300 K": [0.74, 0.74, 0.76, 0.8], "600 K": [0.78, 0.78, 0.79, 0.81], "900 K": [0.81, 0.81, 0.81, 0.84]}, "seebeck_mass_in_electron_masses": {"300 K": [2.2, 2.2, 2.3, 2.9], "600 K": [2.5, 2.5, 2.6, 2.8], "900 K": [2.6, 2.6, 2.6, 2.7]}, "highest_power_factor_over_relaxation_time_1e10_W_per_m_K2_s": {"300 K": 24, "600 K": 68, "900 K": 110}, "doping_at_that_power_factor_per_cm3": {"300 K": 1e+21, "600 K": 1e+21, "900 K": 1e+21}, "seebeck_coefficient_at_that_power_factor_microvolt_per_K": {"300 K": -82, "600 K": -140, "900 K": -180}, "with_a_coefficient_of_at_least_100_microvolt_per_K": {"highest_power_factor_over_relaxation_time_1e10_W_per_m_K2_s": {"300 K": 22}, "doping_at_that_power_factor_per_cm3": {"300 K": 6e+20}, "seebeck_coefficient_at_that_power_factor_microvolt_per_K": {"300 K": -100}}, "gap_of_these_bands_eV": 1.67}, "structure": {"cell": {"a": 4.108, "c": 23.094}, "sites": [["Tl", "3a", 0, 0, 0], ["Ho", "3b", 0, 0, 0.5], ["Se", "6c", 0, 0, 0.2349]], "relaxed_in": "r²SCAN+rVV10", "starting_structure": "a calculated one from the Materials Project"}, "ground_state": {"method": "r²SCAN+rVV10", "program": "our DFT code", "energy_above_hull_meV_per_atom": 0, "magnetic_order_without_4f_moments": "none"}, "notes_on_the_results": {"notes": ["HSE06's levels were calculated at every k-point. A rough fit to them, from r²SCAN's bands, served only to choose the first of those k-points.", "The bands have a gap of 1.67 eV, against a gap of 1.46 eV in r²SCAN. The 4f electrons of Ho are held in the core. That leaves out their moments, which would scatter the carriers, and their levels, which may lie in the gap and trap them.", "Within 0.3 eV of their bottom, the conduction bands have minima at a point near k = (0, 0.44, 1.06) (6 valleys) and at the zone-boundary point k = (0, 0.5, 1) (3 valleys, 0.10 eV higher). Here k is in the reciprocal axes of the conventional cell. Valleys with a barrier of under 15 meV between them count as one. Where two bands cross, the interpolation can make the crossing look like a valley.", "These bands leave out spin–orbit coupling, which our DFT code can't give with the PAW files that we made to hold 4f in the core. It would change the coefficient wherever it splits or moves a band's edge. In VASP's r²SCAN, the bands have a gap of 1.35 eV with it, and a gap of 1.47 eV without.", "The sums count the calculated bands' states within 1.2 eV of the band edges, with BoltzTraP2's limit on the Fermi function's argument (fd._FD_XMAX) set to 60. For the second set, our script finds the mean squared velocity at each energy in bins of 0.005 meV, on up to eight randomly shifted k-meshes.", "BoltzTraP2 interpolated the bands from 373 k-points that symmetry leaves distinct, and misses further points near the edges by about 1 meV. As a check, the sums were repeated with those further points in the interpolation, with other random shifts. That changes the given tables of Seebeck coefficients and conductivities by 1% or less, with a coefficient's size taken as at least 86 μV/K and at most 500.", "The undoped values hang on the gap, and the coefficient above all on the assumption that electrons and holes have the same relaxation time. At 900 K they hold only for a perfect crystal, since a real one's defects can outnumber so few carriers. At 300 and 600 K so few carriers cross the gap that they aren't given.", "The highest power factor is sought among the dopings of 10¹⁷ to 10²¹ per cm³ that give the coefficient the carriers' own sign, and leave the Fermi level within 0.5 eV of the gap. At 300, 600 and 900 K it is still rising at one of those limits. At 300 K its coefficient is under 100 μV/K in size, so the carriers' own conduction of heat would leave a poor thermoelectric.", "The remaining notes are on the crystal's structure and ground state.", "The ground state's band edges weren't searched for again with spin–orbit coupling, so its gap with that may be too wide."]}, "run_times": {"this_property": ["Our DFT code, r²SCAN single point, 2 runs (4 atoms): 6 s (100 k-points) and 8 s (392 k-points) on 4 vCPUs (AMD EPYC).", "Our DFT code, r²SCAN single point with band energies, 11 runs (4 atoms, 100 k-points): from 5 s (bands at 11 k-points) to 14 s (bands at 234 k-points) on 4 vCPUs (AMD EPYC), summing to 87 s.", "Gaussian-process model of a hybrid's correction to the bands, 4 runs: 2 s each on 4 vCPUs (AMD EPYC), summing to 8 s.", "Our DFT code, HSE06 single point with band energies, 4 runs (4 atoms, 64 k-points, light settings): from 1.8 min (bands at 20 k-points) to 22 min (bands at 424 k-points) on 16 vCPUs, summing to 28 min.", "BoltzTraP2, band interpolation and Boltzmann transport, 2 runs (4 atoms, 3 bands): 9 s (373 irreducible k-points) and 10 s (413 irreducible k-points) on 4 vCPUs (AMD EPYC).", "BoltzTraP2, band interpolation and search for valleys (4 atoms, 3 bands, 373 irreducible k-points): 5 s on 4 vCPUs (AMD EPYC).", "Together these used 7.6 vCPU-hours."]}}